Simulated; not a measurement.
{"formula": "Sc3IrO7", "space_group": "C222_1", "property": "infrared spectrum", "method": {"name": "r²SCAN, from the harmonic vibrations at Γ and the Born charges, with those charges from Berry phases, and with the electronic permittivity in HSE06", "program": "dft", "known_error": "In our tests of r²SCAN on 200 measured infrared and Raman lines of 41 crystals, half of the frequencies were within 1.6% and nine in ten within 7%, soft ones worst, but no intensity was compared with a measurement; none of those tests was on a magnet."}, "notes": ["In our tests HSE06's electronic permittivity was 5% below the measured one in MnO, and 7 to 25% below PBEsol+U's in four oxides.", "By symmetry, the optical modes are 14A, seen in Raman spectra alone; and 18B1 + 15B2 + 16B3, seen in both Raman and infrared spectra.", "Only a few kinds of bond are examined in naming a mode's motion, so it may also stretch others.", "The lines are at their harmonic, transverse frequencies. Stability away from Γ wasn't calculated. Intensities are areas, averaged over directions and for a mole of the formula as it's written. A relative one has the largest as 100, and is null where symmetry forbids the line. Brackets give the direction of the field that is absorbed. Only the main shares of the kinetic energy are given.", "The values leave out spin–orbit coupling.", "The remaining notes are on the crystal's structure and ground state.", "The magnetic orders were compared without spin–orbit coupling, which is strong on Ir, and can change which is lowest.", "r²SCAN can choose the wrong magnetic order, or give one to a crystal that really has none."], "caution": "Some of these results are doubtful; see the notes after them.", "values": {"infrared_active_lines": 49, "strongest_line_cm-1": 295, "its_intensity_km_per_mol": 1420, "total_intensity_km_per_mol": 13894, "highest_polar_longitudinal_frequency_cm-1": 849, "lines": [{"frequency_cm-1": 77, "symmetry": "B1 (∥ c)", "relative_intensity": 5, "raman_active": true, "kinetic_energy": "Sc 56%, O 41%"}, {"frequency_cm-1": 105, "symmetry": "B1 (∥ c)", "relative_intensity": 8, "raman_active": true, "kinetic_energy": "O 54%, Sc 41%"}, {"frequency_cm-1": 113, "symmetry": "B2 (∥ b)", "relative_intensity": 2, "raman_active": true, "kinetic_energy": "Sc 57%, O 32%"}, {"frequency_cm-1": 129, "symmetry": "A", "relative_intensity": null, "raman_active": true, "kinetic_energy": "Ir 67%, Sc 18%, O 15%"}, {"frequency_cm-1": 146, "symmetry": "B3 (∥ a)", "relative_intensity": 11, "raman_active": true, "kinetic_energy": "Sc 82%"}, {"frequency_cm-1": 147, "symmetry": "B1 (∥ c)", "relative_intensity": 0, "raman_active": true, "kinetic_energy": "Ir 62%, O 28%"}, {"frequency_cm-1": 154, "symmetry": "A", "relative_intensity": null, "raman_active": true, "kinetic_energy": "Sc 81%, O 18%"}, {"frequency_cm-1": 155, "symmetry": "B2 (∥ b)", "relative_intensity": 7, "raman_active": true, "kinetic_energy": "Sc 48%, O 40%"}, {"frequency_cm-1": 163, "symmetry": "B1 (∥ c)", "relative_intensity": 0, "raman_active": true, "kinetic_energy": "Sc 61%, O 25%"}, {"frequency_cm-1": 173, "symmetry": "B1 (∥ c)", "relative_intensity": 2, "raman_active": true, "kinetic_energy": "Sc 61%, Ir 27%"}, {"frequency_cm-1": 186, "symmetry": "B2 (∥ b)", "relative_intensity": 46, "raman_active": true, "kinetic_energy": "O 69%, Sc 27%"}, {"frequency_cm-1": 194, "symmetry": "B3 (∥ a)", "relative_intensity": 3, "raman_active": true, "kinetic_energy": "Sc 72%, Ir 15%"}, {"frequency_cm-1": 202, "symmetry": "A", "relative_intensity": null, "raman_active": true, "kinetic_energy": "Sc 76%"}, {"frequency_cm-1": 202, "symmetry": "B1 (∥ c)", "relative_intensity": 6, "raman_active": true, "kinetic_energy": "Sc 73%"}, {"frequency_cm-1": 217, "symmetry": "B1 (∥ c)", "relative_intensity": 0, "raman_active": true, "kinetic_energy": "Sc 58%, O 38%"}, {"frequency_cm-1": 225, "symmetry": "A", "relative_intensity": null, "raman_active": true, "kinetic_energy": "Sc 62%, O 38%"}, {"frequency_cm-1": 231, "symmetry": "B2 (∥ b)", "relative_intensity": 0, "raman_active": true, "kinetic_energy": "Ir 87%"}, {"frequency_cm-1": 239, "symmetry": "B3 (∥ a)", "relative_intensity": 61, "raman_active": true, "kinetic_energy": "O 54%, Sc 44%"}, {"frequency_cm-1": 244, "symmetry": "B1 (∥ c)", "relative_intensity": 1, "raman_active": true, "kinetic_energy": "O 72%, Sc 28%"}, {"frequency_cm-1": 253, "symmetry": "B2 (∥ b)", "relative_intensity": 7, "raman_active": true, "kinetic_energy": "O 69%, Sc 22%"}, {"frequency_cm-1": 270, "symmetry": "B1 (∥ c)", "relative_intensity": 8, "raman_active": true, "kinetic_energy": "O 68%, Sc 32%"}, {"frequency_cm-1": 273, "symmetry": "B3 (∥ a)", "relative_intensity": 9, "raman_active": true, "kinetic_energy": "O 65%, Sc 35%"}, {"frequency_cm-1": 276, "symmetry": "B2 (∥ b)", "relative_intensity": 28, "raman_active": true, "kinetic_energy": "Sc 75%, O 24%"}, {"frequency_cm-1": 295, "symmetry": "B1 (∥ c)", "relative_intensity": 100, "raman_active": true, "kinetic_energy": "O 73%, Sc 27%"}, {"frequency_cm-1": 299, "symmetry": "B2 (∥ b)", "relative_intensity": 74, "raman_active": true, "kinetic_energy": "O 68%, Sc 30%"}, {"frequency_cm-1": 310, "symmetry": "A", "relative_intensity": null, "raman_active": true, "kinetic_energy": "Sc 52%, O 48%"}, {"frequency_cm-1": 312, "symmetry": "B3 (∥ a)", "relative_intensity": 0, "raman_active": true, "kinetic_energy": "O 72%, Sc 25%"}, {"frequency_cm-1": 319, "symmetry": "B3 (∥ a)", "relative_intensity": 0, "raman_active": true, "kinetic_energy": "O 84%, Sc 15%"}, {"frequency_cm-1": 326, "symmetry": "B2 (∥ b)", "relative_intensity": 98, "raman_active": true, "kinetic_energy": "Sc 63%, O 34%"}, {"frequency_cm-1": 326, "symmetry": "A", "relative_intensity": null, "raman_active": true, "kinetic_energy": "Sc 74%, O 26%"}, {"frequency_cm-1": 339, "symmetry": "B3 (∥ a)", "relative_intensity": 3, "raman_active": true, "kinetic_energy": "O 49%, Sc 45%"}, {"frequency_cm-1": 341, "symmetry": "B1 (∥ c)", "relative_intensity": 2, "raman_active": true, "kinetic_energy": "O 86%"}, {"frequency_cm-1": 345, "symmetry": "A", "relative_intensity": null, "raman_active": true, "kinetic_energy": "O 82%, Sc 17%"}, {"frequency_cm-1": 358, "symmetry": "B3 (∥ a)", "relative_intensity": 58, "raman_active": true, "kinetic_energy": "O 88%"}, {"frequency_cm-1": 359, "symmetry": "A", "relative_intensity": null, "raman_active": true, "kinetic_energy": "O 98%"}, {"frequency_cm-1": 364, "symmetry": "B2 (∥ b)", "relative_intensity": 0, "raman_active": true, "kinetic_energy": "O 48%, Sc 48%"}, {"frequency_cm-1": 364, "symmetry": "B1 (∥ c)", "relative_intensity": 8, "raman_active": true, "kinetic_energy": "O 88%"}, {"frequency_cm-1": 382, "symmetry": "B2 (∥ b)", "relative_intensity": 0, "raman_active": true, "kinetic_energy": "O 49%, Sc 46%"}, {"frequency_cm-1": 385, "symmetry": "A", "relative_intensity": null, "raman_active": true, "kinetic_energy": "O 77%"}, {"frequency_cm-1": 395, "symmetry": "B3 (∥ a)", "relative_intensity": 86, "raman_active": true, "kinetic_energy": "O 93%"}, {"frequency_cm-1": 402, "symmetry": "B3 (∥ a)", "relative_intensity": 0, "raman_active": true, "kinetic_energy": "O 88%"}, {"frequency_cm-1": 414, "symmetry": "B1 (∥ c)", "relative_intensity": 42, "raman_active": true, "kinetic_energy": "O 90%"}, {"frequency_cm-1": 421, "symmetry": "A", "relative_intensity": null, "raman_active": true, "kinetic_energy": "O 94%"}, {"frequency_cm-1": 456, "symmetry": "B2 (∥ b)", "relative_intensity": 18, "raman_active": true, "kinetic_energy": "O 84%"}, {"frequency_cm-1": 461, "symmetry": "B1 (∥ c)", "relative_intensity": 0, "raman_active": true, "kinetic_energy": "O 98%"}, {"frequency_cm-1": 472, "symmetry": "B3 (∥ a)", "relative_intensity": 17, "raman_active": true, "kinetic_energy": "O 85%"}, {"frequency_cm-1": 475, "symmetry": "A", "relative_intensity": null, "raman_active": true, "kinetic_energy": "O 99%"}, {"frequency_cm-1": 485, "symmetry": "B2 (∥ b)", "relative_intensity": 0, "raman_active": true, "kinetic_energy": "O 73%, Sc 27%"}, {"frequency_cm-1": 487, "symmetry": "B1 (∥ c)", "relative_intensity": 0, "raman_active": true, "kinetic_energy": "O 99%"}, {"frequency_cm-1": 506, "symmetry": "B3 (∥ a)", "relative_intensity": 55, "raman_active": true, "kinetic_energy": "O 92%"}, {"frequency_cm-1": 531, "symmetry": "B3 (∥ a)", "relative_intensity": 0, "raman_active": true, "kinetic_energy": "O 88%"}, {"frequency_cm-1": 554, "symmetry": "A", "relative_intensity": null, "raman_active": true, "kinetic_energy": "O 99%"}, {"frequency_cm-1": 578, "symmetry": "B2 (∥ b)", "relative_intensity": 0, "raman_active": true, "kinetic_energy": "O 96%", "motion": "stretches Ir–O"}, {"frequency_cm-1": 587, "symmetry": "B1 (∥ c)", "relative_intensity": 38, "raman_active": true, "kinetic_energy": "O 93%", "motion": "stretches Ir–O"}, {"frequency_cm-1": 599, "symmetry": "B2 (∥ b)", "relative_intensity": 44, "raman_active": true, "kinetic_energy": "O 87%", "motion": "stretches Ir–O"}, {"frequency_cm-1": 623, "symmetry": "A", "relative_intensity": null, "raman_active": true, "kinetic_energy": "O 94%", "motion": "stretches Ir–O"}, {"frequency_cm-1": 642, "symmetry": "B2 (∥ b)", "relative_intensity": 54, "raman_active": true, "kinetic_energy": "O 95%", "motion": "stretches Ir–O"}, {"frequency_cm-1": 680, "symmetry": "B3 (∥ a)", "relative_intensity": 28, "raman_active": true, "kinetic_energy": "O 97%", "motion": "stretches Ir–O"}, {"frequency_cm-1": 709, "symmetry": "B1 (∥ c)", "relative_intensity": 2, "raman_active": true, "kinetic_energy": "O 99%", "motion": "stretches Ir–O"}, {"frequency_cm-1": 732, "symmetry": "B3 (∥ a)", "relative_intensity": 2, "raman_active": true, "kinetic_energy": "O 99%", "motion": "stretches Ir–O"}, {"frequency_cm-1": 775, "symmetry": "A", "relative_intensity": null, "raman_active": true, "kinetic_energy": "O 99%", "motion": "stretches Ir–O"}, {"frequency_cm-1": 790, "symmetry": "B1 (∥ c)", "relative_intensity": 39, "raman_active": true, "kinetic_energy": "O 96%", "motion": "stretches Ir–O"}, {"frequency_cm-1": 849, "symmetry": "B3 (∥ a)", "relative_intensity": 0, "raman_active": true, "kinetic_energy": "O 100%", "motion": "stretches Ir–O"}]}, "structure": {"cell": {"a": 7.155, "b": 9.945, "c": 6.954}, "sites": [["Sc", "4a", 0.034, 0, 0], ["Sc", "8c", 0.2325, 0.2648, 0.7546], ["Ir", "4a", 0.5014, 0, 0], ["O", "4b", 0, 0.1316, 0.25], ["O", "4b", 0, 0.5849, 0.25], ["O", "4b", 0, 0.8605, 0.25], ["O", "8c", 0.1943, 0.3695, 0.0352], ["O", "8c", 0.2104, 0.3756, 0.4725]], "relaxed_in": "r²SCAN", "starting_structure": "a calculated one from the Alexandria database"}, "ground_state": {"method": "r²SCAN", "program": "dft", "energy_above_hull_meV_per_atom": 62, "magnetic_order": "antiferromagnetic"}, "notes_on_the_results": {"notes": ["The second strongest line, at 326 cm⁻¹, is 98% as strong as the strongest, so a small error could make them change places.", "The Born charges, as means over directions and each element's atoms, are 4.16 for Sc, 5.66 for Ir and −2.59 for O. A line's dipole needn't follow from the mean Born charges, since their principal values run from 3.16 to 5.23 for Sc, from 3.96 to 6.76 for Ir and from −4.50 to −1.33 for O.", "In this method a strain lowers the structure's energy, so it is mechanically unstable, and these values are for it undistorted.", "The remaining notes are on the crystal's structure and ground state.", "The ground state's band edges weren't searched for again with spin–orbit coupling, so its gap with that may be too wide.", "Without a U, the gap in r²SCAN of a compound with moments on an open d shell can be several times too narrow.", "By the formula's charges, its Ir has four 5d electrons, and in an octahedron spin–orbit coupling usually leaves such an ion with no moment (J = 0). So the real crystal may well have no moments on Ir, and no order of them. In our tests K₂OsBr₆ and Ba₂YIrO₆ kept their moments even with the coupling, though both are really non-magnetic (Warzanowski et al., doi:10.1103/PhysRevB.108.125120, 2023; and Hammerath et al., arXiv:1707.06027, 2017)."]}, "run_times": {"this_property": ["r²SCAN finite-difference Γ-point phonons with their ground state (44 atoms, 90 k-points, spin-polarised): 34 min on 16 vCPUs (AMD EPYC).", "r²SCAN single point with Berry-phase polarisation, 34 runs (44 atoms, 144 k-points, spin-polarised): 54 s to 3.5 min each on 16 vCPUs (AMD EPYC), summing to 88 min.", "HSE06 single point (44 atoms, 24 k-points, spin-polarised): 2.3 min on 16 vCPUs (AMD EPYC).", "HSE06 DFPT permittivity and Born charges with their ground state (44 atoms, 24 k-points, further k-points of its own for the field's response, spin-polarised): 17 min on 32 vCPUs (AMD EPYC).", "Together these used 42 vCPU-hours."]}}